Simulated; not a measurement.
{"formula": "SrYAuTe3", "space_group": "P2_1/m", "property": "phonon spectrum", "method": {"name": "harmonic phonons by finite displacements in r²SCAN+rVV10", "program": "The DFT code for the forces and phonopy 4.13 for the interpolation, with our own scripts for the force constants and sums", "known_error": "In our tests of r²SCAN on insulators without moments, the highest optical frequency at Γ, without any longitudinal shift, was typically 1.3% from the measured one (91 crystals) and the entropy at 298 K 1.2% (62), with nine in ten within about 6 and 4%, but one soft polar mode was 30% too low."}, "notes": ["The force constants are from frozen waves at 8 distinct wavevectors, on a superlattice that is at least 8 Å across.", "The LO–TO splitting is from Born charges and ε∞ found by perturbation theory with r²SCAN.", "The optical frequencies at Γ are without the shift of the longitudinal modes.", "The sums over the modes are given whether or not the crystal survives to each temperature, and leave out anharmonicity and thermal expansion.", "An instability between the calculated wavevectors could be missed, as could a weak one to a uniform strain.", "The Debye temperature is that of a Debye spectrum with the same mean frequency, and can lie far from the usual one, which rests on the sound waves.", "The dispersion's lines are in the reciprocal axes of the conventional cell, and run from Γ up to the wave that doubles the primitive cell. A point with * is interpolated, which is least sure for the lowest branches, and can make a real mode imaginary. At ζ = 0 the longitudinal modes have their shift for that direction. On a superlattice under 10 Å across, a low mode with * can be off by half or more, as one was in our test of HfVGe.", "Wavevectors q are in the reciprocal axes of the conventional cell.", "The values leave out spin–orbit coupling.", "The remaining notes are on the crystal's structure and ground state.", "Without spin–orbit coupling, a narrow gap in r²SCAN+rVV10 of a compound of Sb, Te, Hg or Tl can be too wide as well as too narrow.", "With spin–orbit coupling a gap in r²SCAN+rVV10 is usually too narrow, so it needn't be nearer the real one than the gap without."], "caution": "Some of these results are doubtful; see the notes after them.", "structure": {"cell": {"a": 8.578, "b": 4.353, "c": 10.217, "beta": 104.07}, "sites": [["Sr", "2e", 0.2099, 0.25, 0.2756], ["Y", "2e", 0.6832, 0.25, 0.1679], ["Au", "2e", 0.0859, 0.25, 0.5896], ["Te", "2e", 0.076, 0.25, 0.8595], ["Te", "2e", 0.5748, 0.25, 0.8529], ["Te", "2e", 0.7264, 0.25, 0.4704]], "relaxed_in": "r²SCAN+rVV10", "starting_structure": "a calculated one from the Alexandria database"}, "values": {"has_imaginary_modes": null, "highest_frequency_cm-1": 197, "optical_frequencies_at_gamma_cm-1": [7, 27, 29, 33, 38, 38, 50, 50, 59, 73, 79, 85, 88, 91, 103, 105, 106, 106, 111, 113, 116, 118, 121, 122, 132, 135, 139, 142, 142, 152, 163, 174, 184], "highest_longitudinal_frequency_at_gamma_cm-1": 195, "frequencies_at_zone_boundary_cm-1": {"q = (1/2, 0, 1/2)": [5, 8, 28, 30, 30, 35, 44, 48, 50, 59, 64, 67, 76, 81, 82, 85, 89, 89, 95, 96, 98, 105, 113, 120, 125, 127, 127, 129, 138, 138, 140, 150, 154, 165, 181, 197], "q = (0, 0, 1/2)": [6, 20, 21, 21, 30, 33, 34, 40, 40, 49, 52, 54, 74, 75, 81, 88, 98, 100, 103, 104, 107, 110, 112, 116, 120, 121, 127, 131, 136, 141, 141, 142, 167, 174, 177, 186], "q = (1/2, 0, 0)": [8, 20, 26, 26, 30, 42, 47, 50, 50, 51, 57, 64, 69, 76, 78, 83, 89, 91, 98, 101, 107, 108, 115, 118, 127, 127, 128, 129, 137, 138, 140, 142, 163, 165, 181, 193], "q = (0, 1/2, 0)": [10, 10, 36, 36, 40, 40, 62, 62, 64, 64, 75, 75, 81, 81, 94, 94, 97, 97, 104, 104, 108, 108, 117, 117, 122, 122, 131, 131, 147, 147, 148, 148, 160, 160, 177, 177], "q = (1/2, 1/2, 0)": [11, 11, 36, 36, 40, 40, 64, 64, 67, 67, 81, 81, 84, 84, 92, 92, 94, 94, 100, 100, 108, 108, 120, 120, 127, 127, 132, 132, 144, 144, 148, 148, 158, 158, 172, 172], "q = (0, 1/2, 1/2)": [11, 11, 35, 35, 40, 40, 62, 62, 65, 65, 76, 76, 79, 79, 95, 95, 97, 97, 102, 102, 106, 106, 116, 116, 125, 125, 132, 132, 144, 144, 150, 150, 159, 159, 179, 179], "q = (1/2, 1/2, 1/2)": [13, 13, 35, 35, 40, 40, 62, 62, 66, 66, 80, 80, 86, 86, 91, 91, 97, 97, 99, 99, 107, 107, 120, 120, 127, 127, 133, 133, 144, 144, 147, 147, 159, 159, 171, 171]}, "dispersion_cm-1": {"(ζ, 0, 0)": {"ζ = 0": [0, 0, 0, 7, 27, 30, 33, 38, 39, 50, 50, 59, 73, 82, 85, 88, 95, 103, 105, 106, 106, 111, 113, 116, 118, 122, 132, 132, 135, 139, 141, 142, 163, 166, 174, 191], "ζ = 1/4*": [7, 15, 19, 26, 30, 30, 36, 41, 50, 52, 53, 59, 71, 79, 83, 84, 94, 97, 99, 102, 108, 109, 116, 121, 123, 123, 125, 131, 139, 140, 140, 140, 163, 166, 177, 192], "ζ = 1/2": [8, 20, 26, 26, 30, 42, 47, 50, 50, 51, 57, 64, 69, 76, 78, 83, 89, 91, 98, 101, 107, 108, 115, 118, 127, 127, 128, 129, 137, 138, 140, 142, 163, 165, 181, 193]}, "(0, ζ, 0)": {"ζ = 0": [0, 0, 0, 11, 27, 29, 33, 38, 38, 50, 50, 59, 77, 79, 85, 88, 91, 103, 105, 106, 106, 112, 113, 116, 118, 121, 122, 132, 135, 139, 142, 152, 163, 174, 181, 184], "ζ = 1/4*": [9, 14, 28, 35, 39, 45, 46, 56, 57, 63, 67, 71, 82, 84, 87, 88, 90, 95, 100, 106, 107, 112, 117, 117, 120, 121, 125, 128, 136, 144, 149, 158, 161, 162, 173, 182], "ζ = 1/2": [10, 10, 36, 36, 40, 40, 62, 62, 64, 64, 75, 75, 81, 81, 94, 94, 97, 97, 104, 104, 108, 108, 117, 117, 122, 122, 131, 131, 147, 147, 148, 148, 160, 160, 177, 177]}, "(0, 0, ζ)": {"ζ = 0": [0, 0, 0, 7, 27, 29, 33, 38, 38, 50, 50, 59, 73, 79, 85, 88, 94, 103, 105, 106, 111, 112, 113, 116, 119, 122, 124, 132, 135, 139, 141, 142, 163, 172, 174, 192], "ζ = 1/4*": [6, 12, 15, 22, 26, 28, 34, 37, 42, 46, 50, 60, 74, 76, 85, 88, 94, 103, 104, 104, 108, 111, 112, 116, 120, 122, 125, 132, 135, 140, 141, 142, 166, 173, 174, 189], "ζ = 1/2": [6, 20, 21, 21, 30, 33, 34, 40, 40, 49, 52, 54, 74, 75, 81, 88, 98, 100, 103, 104, 107, 110, 112, 116, 120, 121, 127, 131, 136, 141, 141, 142, 167, 174, 177, 186]}}, "density_of_states": {"bin_width_cm-1": 10, "percent_of_modes": [2, 4, 2, 6, 7, 4, 6, 6, 6, 8, 9, 8, 9, 5, 6, 4, 4, 4, 1, 0]}, "mean_frequency_cm-1": 96, "mean_frequency_by_element_cm-1": {"Sr": 102, "Y": 132, "Au": 43, "Te": 100}, "debye_temperature_of_the_mean_frequency_K": 185, "widest_gap_cm-1": 0, "zero_point_energy_meV_per_atom": 17.9, "vibrational_free_energy_meV_per_atom": {"50 K": 15, "100 K": 6, "200 K": -27, "298 K": -72, "600 K": -254, "1000 K": -556}, "vibrational_entropy_J_per_K_mol_atoms": {"50 K": 11.1, "100 K": 23.4, "200 K": 39.0, "298 K": 48.7, "600 K": 65.9, "1000 K": 78.6}, "isochoric_heat_capacity_J_per_K_mol_atoms": {"50 K": 13.9, "100 K": 20.8, "200 K": 23.8, "298 K": 24.4, "600 K": 24.8, "1000 K": 24.9}, "isochoric_specific_heat_at_298_K_J_per_g_K": 0.194, "mean_on_site_force_constant_N_per_m": {"Sr": 59, "Y": 102, "Au": 34, "Te": 86}, "rms_displacement_along_one_axis_at_298_K_Å": null, "rms_displacement_along_one_axis_at_0_K_Å": null, "rms_displacement_by_axis_at_298_K_Å": null}, "ground_state": {"method": "r²SCAN+rVV10", "program": "dft", "energy_above_hull_meV_per_atom": 13, "magnetic_order": "none"}, "notes_on_the_results": {"notes": ["The mode of 5 cm⁻¹ at q = (1/2, 0, 1/2) is within the calculation's noise of zero, and so might be imaginary.", "The zone's boundary is listed only where a wave doubles the cell. The softest mode there has 54% of its kinetic energy on Te, 23% on Au, 12% on Y and 11% on Sr. Te moves furthest.", "The spectrum has no gap wider than 6 cm⁻¹.", "A mode at Γ or on the zone's boundary is too soft, beside the calculation's noise, to be sure of its frequency or that it's real, so the displacements are unsettled and may be far off, and the sums at 50 to 200 K are less sure than the rest."]}, "run_times": {"this_property": ["r²SCAN+rVV10 single point, 97 runs: from 23 s (12 atoms, 192 k-points) to 3.7 min (24 atoms, 96 k-points) on 16 vCPUs, summing to 2.9 h.", "r²SCAN DFPT permittivity and Born charges with their ground state (12 atoms, 100 k-points, further k-points of its own for the field's response): 3.1 min on 16 vCPUs (Intel Xeon).", "phonopy, phonon spectrum and thermal properties from given force constants (12 atoms): 3 s on 4 vCPUs (AMD EPYC).", "phonopy, phonon density of states from given force constants (12 atoms): 2 s on 4 vCPUs (AMD EPYC).", "phonopy, phonon dispersion from given force constants (12 atoms): 2 s on 4 vCPUs (AMD EPYC).", "Together these used 48 vCPU-hours."]}}